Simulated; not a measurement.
{"formula": "NaU(SO4)2·H2O", "space_group": "P3_221", "property": "relaxed structure and formation energy", "method": {"name": "r²SCAN+U (U = 1 eV on uranium)", "program": "dft", "known_error": "On oxides and halides of Ce and uranium in our tests, it missed measured formation enthalpies by 0.04 eV per atom on average."}, "notes": ["The values with spin–orbit coupling rest on a further run, with no atom moved and the spins started along c. All the others leave it out.", "The hull is built from a list of measured and predicted phases of these elements, in the same method. Most of those were relaxed by a learned potential and then loosely by DFT, which in a few left the potential's cell as it was.", "The energies of the metals with a U, and of O₂, F₂ and Cl₂, each have a shift that is fitted to measured formation enthalpies.", "A label such as O1 counts that element's sites, in the structure's order.", "Our list of phases has no other structure of this formula, so none was compared.", "The moments on uranium are the spins alone, without the orbital moment, which opposes the spin and is usually as large or larger. The real moments on uranium, and their order, may be quite different, or they may vanish.", "Uranium has no stable isotope, so this crystal is radioactive.", "The formation energy isn't corrected for spin–orbit coupling.", "In our tests on UO₂, CeO₂ and CeF₃, the gap in r²SCAN+U was about 1 to 3 eV too narrow (against the measured gaps in Chen and Kaltsoyannis, J. Phys. Chem. C 126, 11426, 2022; Lukens et al., Chemical Science, 2023; and Itoh et al., Journal of Luminescence, 2009).", "With spin–orbit coupling a gap in r²SCAN+U is usually too narrow, so it needn't be nearer the real one than the gap without.", "r²SCAN+U can choose the wrong magnetic order, or give one to a crystal that really has none."], "caution": "Some of these results are doubtful; see the notes after them.", "structure": {"cell": {"a": 7.071, "c": 12.878}, "sites": [["Na", "3a", 0.4736, 0, "2/3"], ["U", "3b", 0.4342, 0, "1/6"], ["H", "6c", 0.0463, 0.1001, 0.1304], ["S", "6c", 0.0109, 0.4525, 0.5865], ["O", "3b", 0.0786, 0, "1/6"], ["O", "6c", 0.1204, 0.6166, 0.155], ["O", "6c", 0.1313, 0.3905, 0.0146], ["O", "6c", 0.1309, 0.6376, 0.6592], ["O", "6c", 0.1622, 0.4079, 0.5263]], "relaxed_in": "r²SCAN+U (U = 1 eV on uranium)", "before_relaxation": {"source": "a measured one from the Crystallography Open Database", "space_group": "P3_221", "cell": {"a": 7.028, "c": 12.938}, "sites": [["Na", "3a", 0.4699, 0, "2/3"], ["U", "3b", 0.4327, 0, "1/6"], ["H", "6c", 0.023, 0.068, 0.1347], ["S", "6c", 0.0124, 0.4528, 0.5871], ["O", "3b", 0.072, 0, "1/6"], ["O", "6c", 0.1193, 0.6167, 0.1525], ["O", "6c", 0.13, 0.3902, 0.0146], ["O", "6c", 0.1342, 0.6384, 0.6593], ["O", "6c", 0.163, 0.4093, 0.5267]]}}, "values": {"formation_energy_eV_per_atom": -1.982, "energy_above_hull_meV_per_atom": 14, "band_gap_eV": 2.61, "gap_is_direct": false, "least_direct_gap_eV": 2.64, "density_g_per_cm3": 4.21, "volume_Å3_per_atom": 12.39, "magnetic_order": "ferromagnetic", "kind_of_order_is_decided_in_this_method": false, "net_moment_μB_per_formula_unit": 3.0, "band_gap_with_spin_orbit_eV": 2.38, "dimensions_of_bonding": 3, "is_polar": false, "nearest_neighbours_Å": {"H–O": 0.97, "S–O": 1.47, "Na–O": 2.47, "U–O": 2.51}, "neighbours": {"Na": "8 O (6 at 2.47 to 2.50 and 2 at 2.87 Å)", "U": "9 O (5 at 2.51, 2 at 2.57 and 2 at 2.59 Å)", "H": "1 O at 0.97 Å, facing 1 O at 2.18 Å (O–H···O 141°)", "S": "4 O (1 at 1.47, 2 at 1.48 and 1 at 1.49 Å)", "O1": "2 H at 0.97 Å (106° apart) and 1 U at 2.51 Å", "O2, O3 and O4": "1 S at 1.47 to 1.49 Å, 1 Na at 2.47 to 2.50 Å and 1 U at 2.51 to 2.59 Å", "O5": "1 S at 1.48 Å, 1 U at 2.51 Å and 1 Na at 2.87 Å"}, "lowest_mixture_of_other_formulas": [{"formula": "U(SO4)2·4H2O", "space_group": "Pnma", "share_of_atoms": 0.383, "formation_energy_eV_per_atom": -1.618}, {"formula": "Na4UO2(SO4)3", "space_group": "C222_1", "share_of_atoms": 0.367, "formation_energy_eV_per_atom": -2.187, "structure_is_from": "OQMD"}, {"formula": "U3O4(SO4)3", "space_group": "P-1", "share_of_atoms": 0.216, "formation_energy_eV_per_atom": -2.437, "structure_is_from": "the Materials Project"}, {"formula": "S", "share_of_atoms": 0.021}, {"formula": "U2O5", "space_group": "C2/c", "share_of_atoms": 0.014, "formation_energy_eV_per_atom": -3.477, "structure_is_by_analogy": true}], "energy_above_that_mixture_meV_per_atom": 14}, "measured": ["Measured at an unlisted temperature: a = 7.028 Å and c = 12.938 Å (Cross et al., Inorganic Chemistry, 2014; COD 4340109). The relaxed volume is 0.8% larger. In the measured cell, the relaxed fractional coordinates put every atom but H within 0.05 Å of its measured place, and every H within 0.21 Å. A measured place of H is often rough, above all where it was found with X-rays, which hardly see H and put it too near the atom that it is bonded to.", "Measured: volume 12.30 Å³/atom (296 K, diffraction)."], "notes_on_the_results": {"notes": ["DFT reaches this structure both by itself and after a learned potential has taken the relaxation's first steps. No distortion of lower symmetry was looked for, except any that an order of spins or orbitals brings, so the crystal may be unstable against one.", "The lowest orders that were compared lie within 1 meV per magnetic atom of each other, so in this method the crystal would order only below about 10 K, if at all, unless other pairs of spins couple more strongly.", "Through its 8 O, Na shares edges with 4 U and 2 S, and corners with 4 S. Through its 9 O, U shares edges with 4 Na and 2 S, and corners with 4 S. Through its 4 O, S shares edges with 1 Na and 1 U, and corners with 2 Na and 2 U.", "The formation energy is relative to bcc Na, uranium's fitted energy, H₂ molecules, orthorhombic S₈ and O₂'s fitted energy.", "The relaxed crystal is itself among the listed phases, and the Materials Project or the COD lists a sample in its space group.", "The magnetic order is undecided, since the lowest states are too close to rank with confidence.", "Occupations of the f shells' natural orbitals, out of 1 for each spin, with U = 1 eV on uranium: U, majority 1.00, 0.99 × 2, 0.03 × 2, 0.02 × 2 and minority 0.03 × 2, 0.02 × 2, 0.01 × 3. These 5f orbitals are found without spin–orbit coupling, which would mix them, so the real states are combinations of them.", "The electrons with a U may settle in several states, and this is the lowest that a search found in this cell.", "The band gap is indirect, from M to Γ. Both edges of the gap belong to the majority spin. The least direct gap within one spin lies at Γ.", "Its band edges weren't searched for again with spin–orbit coupling, so its gap with that may be too wide."]}, "run_times": {"relaxation_and_ground_state": ["The learned potential PET-OMat, first guess at the structure, which DFT may not use (45 atoms): 11 s on 4 vCPUs (AMD EPYC).", "r²SCAN+U single point, 17 runs (spin-polarised): from 27 s (45 atoms, 36 k-points, light settings) to 4.6 min (90 atoms, 54 k-points) on 16 vCPUs (AMD EPYC), summing to 29 min.", "r²SCAN+U single point (45 atoms, 36 k-points, light settings): 96 s on 4 vCPUs (AMD EPYC).", "r²SCAN+U search for the lowest filling of the orbitals, 3 runs (45 atoms, 9 k-points, spin-polarised, light settings): 59 s to 5.1 min each on 4 vCPUs (AMD EPYC), summing to 10 min.", "r²SCAN+U relaxation, 2 runs (45 atoms, spin-polarised): 4.8 min (18 k-points, 10 steps) and 9.1 min (36 k-points, 12 steps) on 16 vCPUs (AMD EPYC).", "r²SCAN+U single point with band energies, 3 runs (45 atoms, spin-polarised): from 61 s (18 k-points, bands at 10 k-points) to 2.9 min (108 k-points, bands at 25 k-points) on 16 vCPUs (AMD EPYC), summing to 6.0 min.", "r²SCAN+U+SOC single point with band energies (45 atoms, 18 k-points, bands at 10 k-points): 7.8 min on 16 vCPUs (AMD EPYC).", "Together these used 16 vCPU-hours."]}}